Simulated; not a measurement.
{"formula": "Ag3In3Ga8", "space_group": "Immm", "property": "optical response and colour of a metal", "method": {"name": "r²SCAN", "program": "dft", "known_error": "In our tests on 21 metals, its reflectance near 633 nm missed the measured one by 4 percentage points in the median, but by 19 to 28 in copper, TiN and AuAl₂, and in an earlier test by 38 in VN."}, "notes": ["The spectrum is that of independent particles, without local fields or spin–orbit coupling. The free electrons' damping isn't calculated, but taken as 0.1 eV. The transitions between bands are smeared by 0.1 eV, and their lifetimes, which would smooth peaks and dips, are left out.", "A reflectance is a flat surface's at normal incidence, and the colour is that of its mirror reflection in daylight. They and ε are means over polarisations. The film is free-standing and has that mean ε, and the sunlight is AM1.5G. The sphere is far smaller than the wavelength, and a value for a range is a mean over photon energy.", "r²SCAN puts the filled d bands of Ag too high, so any transitions from them begin too low, in a true metal by some tenths of an eV.", "The lowest plasmon is taken as the first energy at which ε₁ rises through zero with an ε₂ under 2, or under 5 if that zero is sharp. The strongest peak of energy loss can lie far higher. Over 8 eV ε₁ often grazes zero, so the plasmon can be many eV wide, and another zero could have counted. Its energy hasn't been tested against measurement."], "structure": {"cell": {"a": 4.182, "b": 10.366, "c": 12.627}, "sites": [["Ag", "2a", 0, 0, 0], ["Ag", "4h", 0, 0.2963, 0.5], ["In", "2d", 0.5, 0, 0.5], ["In", "4j", 0.5, 0, 0.18], ["Ga", "8l", 0, 0.1233, 0.3347], ["Ga", "8l", 0, 0.2196, 0.1407]], "relaxed_in": "r²SCAN", "starting_structure": "a calculated one from the Alexandria database"}, "values": {"unscreened_plasma_energy_of_free_electrons_eV": 6.01, "least_unscreened_plasma_energy_over_polarisations_eV": 5.38, "polarisation_of_plasmon_and_onset": "along a", "lowest_plasmon_eV": 12.56, "interband_onset_eV": null, "reflectance_percent": {"450 nm": 81, "550 nm": 81, "633 nm": 81, "650 nm": 81}, "permittivity_at_633_nm": {"ε1": -34, "ε2": 30}, "interband_ε2": {"0.5 eV": 172, "0.75 eV": 122, "1 eV": 81, "1.25 eV": 62, "1.5 eV": 51, "2 eV": 28, "3 eV": 9.7, "5 eV": 2.7}, "plasmonic_quality_−ε1/ε2_at_633_nm": 1.1, "colour_CIELAB": {"L*": 92, "a*": 0, "b*": 0, "C*": 0}, "sunlight_absorbed_by_an_opaque_piece_percent": 18, "daylight_through_a_10_nm_film_percent": 12, "width_of_hyperbolic_range_eV": 0.0, "absorption_of_a_small_sphere_in_water_um2_per_um3": {"400 to 700 nm": 6.2, "700 to 1350 nm": 1.7}, "mean_interband_ε2_from_800_to_2500_nm": 92}, "ground_state": {"method": "r²SCAN", "program": "dft", "energy_above_hull_meV_per_atom": 68, "magnetic_order": "none"}, "notes_on_the_results": {"notes": ["The free electrons' plasma energy is 6.01 eV (7.0 along a, 5.4 along b and 5.5 along c). The plasmon is given for light polarised along a, where the crystal conducts best. With the transitions between bands, the lowest plasmon lies at 12.56 eV, where that polarisation's ε₁ rises through zero and ε₂, with the free electrons' part, is 0.51.", "For light polarised along a, the ε₂ of the transitions between bands is already over 1 at 0.3 eV, the lowest energy that is looked at, so no onset is given. A clear window, in which it stays under 1 just above the plasmon, is looked for only where the plasmon lies under 5 eV.", "At 633 nm, depending on the polarisation, it reflects 84% along a, 82% along b and 78% along c, a contrast of 7 points by the unrounded values.", "The absorption of a small sphere of it in water has no strong, clear peak between 0.5 and 5 eV, but rises to 104 μm² per μm³ by 5 eV. The sphere's plasmon needs ε₁ near −3.5 and a small ε₂."]}, "run_times": {"this_property": ["r²SCAN single point with independent-particle optics (14 atoms, 288 k-points, 144-point k-mesh for the optics, 182 bands, k·p interpolation between the k-points): 57 s on 16 vCPUs (AMD EPYC)."]}}